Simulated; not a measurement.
{"formula": "Ce3PuO4Cl4", "space_group": "P4mm", "property": "band gap", "method": {"name": "HSE06, without phonons or spin–orbit coupling", "program": "dft", "known_error": "We have no test on such magnets, and in our tests on four magnetic dioxides of actinides HSE06 missed the measured gap by 0.3 eV on average."}, "notes": ["Spin–orbit coupling, which is left out, splits a partly filled f shell, and may change this gap markedly.", "The remaining notes are on the crystal's structure and ground state.", "A partly filled 5f shell has several states in r²SCAN, and a calculation can end in one that is up to 0.1 eV per atom above the lowest, with another gap and another ranking of the magnetic orders.", "r²SCAN puts the filled 5f levels of plutonium too high and the empty ones too low, so the real gap may be much wider than r²SCAN's, as it was by 1.5 to 2 eV in our tests of three dioxides.", "r²SCAN+U can choose the wrong magnetic order, or give one to a crystal that really has none."], "caution": "The crystal's structure or ground state is in some doubt; see the notes after the results.", "structure": {"cell": {"a": 4.061, "c": 13.776}, "sites": [["Ce", "1a", 0, 0, 0], ["Ce", "1a", 0, 0, 0.4969], ["Ce", "1b", 0.5, 0.5, 0.672], ["Pu", "1b", 0.5, 0.5, 0.1737], ["O", "2c", 0.5, 0, 0.0873], ["O", "2c", 0.5, 0, 0.5843], ["Cl", "1a", 0, 0, 0.2685], ["Cl", "1a", 0, 0, 0.7693], ["Cl", "1b", 0.5, 0.5, 0.3987], ["Cl", "1b", 0.5, 0.5, 0.9023]], "relaxed_in": "r²SCAN+U (U = 1 eV on Ce)", "starting_structure": "a calculated one, made by putting other elements into a structure from the Materials Project or the Crystallography Open Database and relaxing it with the learned potential PET-OMat"}, "values": {"band_gap_eV": 2.59, "gap_type": "direct", "valence_top_at": "Γ", "conduction_bottom_at": "Γ", "least_direct_gap_eV": 2.59, "band_gap_with_spin_orbit_eV": null, "sizes_of_the_largest_moments_within_atomic_spheres_μB": {"Pu": 4.41, "Ce": 0.94}}, "ground_state": {"method": "r²SCAN+U", "program": "dft", "energy_above_hull_meV_per_atom": 1, "band_gap_eV": 0.42, "band_gap_with_spin_orbit_eV": 0.37, "magnetic_order": "ferromagnetic", "kind_of_order_is_decided_in_this_method": false}, "notes_on_the_results": {"notes": ["Both edges belong to the majority spin.", "HSE06 with spin–orbit coupling isn't set up here for magnets. The change that the coupling makes in r²SCAN+U would leave a gap of 2.54 eV, but what it does to this partly filled shell there needn't hold in HSE06.", "The remaining notes are on the crystal's structure and ground state.", "The ground state's moments on plutonium are the spins alone, without the orbital moments that spin–orbit coupling brings. The real moments on plutonium, and their order, may be quite different, or they may vanish.", "The magnetic order is undecided, since the lowest states are too close to rank with confidence.", "A distortion to a lower symmetry strains the crystal by up to 0.3% and shifts atoms by up to 0.03 Å, which is averaged out in the structure that is given."]}, "run_times": {"this_property": ["HSE06 single point with band energies, with its SCF unconverged, 2 runs (12 atoms, 36 k-points, bands at 7 k-points, spin-polarised): 76 s to 2.2 min each on 16 vCPUs (Intel Xeon).", "PBEsol+U single point, 2 runs (12 atoms, 12 k-points, spin-polarised): 25 s to 3.7 min each on 4 vCPUs (Intel Xeon).", "PBEsol+U search for the lowest filling of the orbitals (12 atoms, 12 k-points, spin-polarised, light settings): 6.3 min on 4 vCPUs (Intel Xeon).", "HSE06 single point with band energies (12 atoms, 36 k-points, bands at 7 k-points, spin-polarised): 46 min on 16 vCPUs (Intel Xeon).", "Together these used 14 vCPU-hours."]}}